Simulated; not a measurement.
{"formula": "CaMg2N2", "space_group": "P-3m1", "property": "point defect", "of": {"defect": "S on N's site"}, "method": {"name": "r²SCAN supercell at one k-point, searched from several starting structures in PBEsol, corrected for its size, and set against HSE06's band edges", "program": "VASP 6.6.1, with our DFT code for the band edges and the permittivity, and pydefect 0.10.1 for the correction"}, "notes": ["Charges from +1 to −1 were calculated, in a supercell of 90 atoms whose images lie 10.6 Å apart. There, at one mean-value k-point, away from Γ, VASP relaxed ten defect structures with PBEsol, and then, with r²SCAN, the best at each charge that the defect held. A relaxation stops, often at its first step in the second functional, once it is predicted to gain under 4 meV more in the first or 8 meV in the second, and that gain is counted. One that runs out of steps may have up to 50 meV left. The size correction (after Kumagai and Oba) uses a static permittivity of 13 to 21 by axis.", "Aligned by the mean electrostatic potential, HSE06's valence-band top lies 0.53 eV below r²SCAN's, and its conduction-band bottom 0.04 eV below r²SCAN's, whose gap is 2.77 eV with the supercell's settings. Unless it is said below, a deep level stays put while those edges move, so its depth changes by that edge's shift.", "The remaining notes are on the crystal's structure and ground state.", "The gap in r²SCAN is typically 20 to 30% too narrow, by our tests."], "caution": "Some of these results are doubtful; see the notes after them.", "structure": {"cell": {"a": 3.53, "c": 6.056}, "sites": [["Ca", "1a", 0, 0, 0], ["Mg", "2d", "1/3", "2/3", 0.3598], ["N", "2d", "1/3", "2/3", 0.7331]], "relaxed_in": "r²SCAN", "starting_structure": "a calculated one from the Materials Project"}, "values": {"host_band_gap_eV": 3.25, "stable_charges": [1, 0], "further_charges_may_be_stable": true, "transition_levels": [{"charges": "+1/0", "above_valence_band_eV": 3.24, "below_conduction_band_eV": 0.02, "kind": "shallow donor"}], "formation_energy_with_fermi_level_at_valence_band_top_eV": {"+1": -0.05, "0": 3.19}, "formation_energy_with_fermi_level_in_mid_gap_eV": 1.57, "growth_for_these_energies": {"favours_the_defect": "most", "chemical_potentials_from_elements_at_0_K_eV": {"S": -4.6, "N": -2.25}, "in_equilibrium_with": ["solid Mg₃N₂ from the Materials Project", "solid CaMg₂ from the Materials Project", "solid CaS from the Materials Project"]}}, "ground_state": {"method": "r²SCAN", "program": "our DFT code", "energy_above_hull_meV_per_atom": 0, "magnetic_order": "none"}, "notes_on_the_results": {"notes": ["The level (+1/0) is shallow: no deeper state of its electron was found by a search that began in PBEsol, and a hydrogen-like model with a calculated band mass of 0.25 free-electron masses binds it by roughly 0.015 eV.", "At a charge of +1, it has 4 Mg at 2.41 to 2.46 Å and 3 Ca at 2.71 Å, where N had 4 Mg at 2.11 to 2.26 Å and 3 Ca at 2.60 Å.", "At a charge of −1 the extra electrons spread widely from each of the search's usual starting structures that settled in PBEsol, whose conduction band lies too low. So four distorted starting structures were relaxed again at a k-point where that band lies 0.25 eV higher. None gave a settled structure with those electrons localised in the gap. A DX centre isn't ruled out.", "N₂ is taken as no richer than at 1000 K and 1 bar, and all else is at 0 K. With the Fermi level less than 0.05 eV above the valence-band top its energy is below zero, so it would form until it had pushed the Fermi level back.", "Only the nearest neighbours are listed, so longer bonds may be left out. HSE06 often makes so wide a gap too narrow, by a few tenths of an eV or, in the widest, by over 2 eV, so levels may lie further from one edge or both than is given, and one just inside the true gap may be missed. The edges' error also passes into the formation energies of charged states, and of those with a shallow or localised carrier."], "on_the_method": {"known_error": "Twenty donors' levels were 0.15 eV from measured ones on average, but the seven deeper than 0.1 eV were 0.4 off and the worst 1.4; formation energies were 0.5 eV off for Schottky and Frenkel pairs, nearly all in halides, and a like calculation of neutral oxygen vacancies was 0.8 eV off."}}, "run_times": {"this_property": ["Our DFT code, r²SCAN single point (5 atoms, 196 k-points): 4 s on 4 vCPUs (AMD EPYC).", "Our DFT code, HSE06 single point with band energies (5 atoms, 196 k-points, bands at 2 k-points): 14 s on 16 vCPUs (AMD EPYC).", "Our DFT code, r²SCAN single point with band energies (5 atoms, 320 k-points, bands at 4 k-points): 5 s on 4 vCPUs (AMD EPYC).", "Our DFT code, r²SCAN DFPT Γ-point phonons, permittivity and Born charges with their ground state (5 atoms, 288 k-points, further k-points of its own for the field's response): 13 s on 16 vCPUs (AMD EPYC).", "pydefect, finite-size charge corrections, 10 runs: 2 to 3 s each on 4 vCPUs (AMD EPYC), summing to 28 s.", "Its runs, timed or not, include those on the perfect crystal, and any on an element, but not those behind its hull of competing phases."]}}